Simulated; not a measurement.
{"title": "On bare amorphous Al₂O₃, SiF₄ converts the oxide: one Al atom leaves with F ligands, and the rest of the reagent stays", "sort": "conversion", "process": "A model of a step in thermal atomic layer etching. Materials and reagents are varied systematically, so this pair needn't be a known or workable etch.", "surface": "bare amorphous Al₂O₃. The reacting atom is one of the top Al atoms, chosen for its low coordination. It starts with 3 O as neighbours.", "notation": "Each energy is that of its equation's right side less the left, so it's negative where energy is released. What isn't in square brackets is a gas.", "series": [{"series": "On oxides, SiF₄ converts the oxide: a metal atom leaves with F ligands, and the rest of the reagent stays", "what_changes": "the surface", "here": "bare amorphous Al₂O₃"}, {"series": "On bare amorphous Al₂O₃, a reagent converts the oxide: one Al atom leaves with F ligands, and the rest of the reagent stays", "what_changes": "the reagent", "here": "SiF₄"}], "method": {"slab": "The slab was cut from a glass that the learned potential PET-MAD-S 1.6 quenched from the melt, and that r²SCAN+rVV10 relaxed to zero stress. Its lower part is held, and carries three split water molecules. That potential placed the water, and annealed the slab, and r²SCAN+rVV10 then chose among several forms. For this record DFT relaxed all but the 52 held atoms of the slab's 99 (Al₃₆H₆O₅₇), in a periodic cell of 10.36 by 10.70 Å at 90° (1.11 nm²) that is 30 Å high.", "dft": "Plane-wave PAW DFT in our DFT code, with a cutoff of 570 eV (around which the plane waves fade out), the Γ point alone, Gaussian smearing of 0.02 eV and a dipole correction. Each gas is one molecule in a box, at the same cutoff. Structures were converged on r²SCAN+rVV10's own forces, to 0.03 eV/Å unless a doubt says otherwise, by our optimiser, in which a learned potential only chooses the next point. Each energy is then a single point with a search for lower electronic states, magnetic ones included. The values in HSE06-D3(BJ), rev-vdW-DF2, RPBE and ωB97M-V are such single points on r²SCAN+rVV10's structures, and not those methods' own minima or saddles. RPBE has no dispersion term, so can put a state that dispersion binds, as it does a large adsorbed molecule, far too high.", "search": "Each changed surface was searched with the potential PET-MAD-S 1.6, learned from r²SCAN without spin, with D3(BJ) added, in 432 relaxations from random starts, short hot dynamics, ligands placed anew and hops of anions. Only forms in which every ligand is whole and bonded to some metal atom or the new centre, and no other metal atom has moved by over 1.6 Å, were counted. Those counts include a deeper search, from new starts and with more moves of anions, for the surface with 1 Si in place of its Al atom, and 1 F adsorbed. Molecules' shapes and spins were searched with the learned potential OrbMol-v2. DFT relaxed the lowest one or few of each, and its own lowest is given. A lower form may exist."}, "known_errors": ["This sort of step hasn't been checked against measurements on surfaces.", "A search with twice the effort and another seed led DFT to a form of one of the changed surfaces over 0.1 eV lower in 11 of 46 repeated cases (by up to 1.33 eV). Those repeats were made without any deeper search. On halides, slabs with 1.5 to 2.1 times the atoms changed 12 cases' energies by 0.076 eV on average (2.1% of their mean size), and by at most 0.22. VASP, on the same structures and where it found the same total moments, changed 26 cases' energies by 0.035 eV on average (1.3% of their mean size), and by at most 0.18. A finer k-mesh changed 24 cases' energies by 0.007 eV on average (0.2% of their mean size), and by at most 0.08.", "With two or more ligands on the atom, one search alone can miss a far lower form. ", "Molecules and crystals passed our check of the changes between like cases, against measured or tabulated enthalpies, which include the vibrations that these energies lack. r²SCAN+rVV10's mean errors, with their shares of the enthalpies' mean size, were 0.17 eV (5%) for 19 sublimations of halides, 0.10 eV (9%) for 13 gaseous dimers and adducts, 0.31 eV (33%) for 9 gas reactions that each exchange two to four F for Cl (half of it from InF₃ alone) and 0.33 eV (35%) for 4 reactions that form gaseous acetylacetonates. In the first two groups its values mostly lie above the enthalpies. On r²SCAN+rVV10's structures the four shares were 4, 8, 50 and 52% in HSE06-D3(BJ); 11, 10, 39 and 46% in rev-vdW-DF2; 43, 42, 41 and 53% in RPBE; 4, 5, 35 and 24% in ωB97M-V.", "Energies are electronic ones, extrapolated to no smearing, with no zero-point, thermal or entropy terms and no spin–orbit coupling. They hold for this slab and coverage, and the slab's size wasn't varied for this case.", "These are differences between minima. No barrier was calculated, nor any decomposition of the ligands, and each gas is the one written molecule, though some would condense or form larger ones.", "A conversion counts from the free reagent and the bare surface, so it includes the binding of all that stays. The merely adsorbed reagent may lie far lower, so a negative value doesn't show that the oxide is etched."], "doubts": ["This is one patch of 1.1 nm² of one glass, whose sites differ from each other and from other patches'."], "values": [{"quantity": "energy of the conversion", "definition": "[the starting surface] + SiF₄ → [the surface with 1 Si in place of its Al atom, and 1 F adsorbed] + AlF₃", "eV": {"r²SCAN+rVV10": -0.34, "HSE06-D3(BJ)": -0.4, "rev-vdW-DF2": -0.45, "RPBE": -0.46, "ωB97M-V": -0.42}, "agreement": "The 4 methods with dispersion agree on the sign, and span 0.11 eV, or 32% of r²SCAN+rVV10's value. RPBE, without dispersion, has the same sign as r²SCAN+rVV10."}], "states": {"about": "All of these are r²SCAN+rVV10's, unless a key names another method. An atom's number is its place in the cell, and a bonded neighbour is any atom within about 1.3 times the sum of the covalent radii. A slab's gap and edges are those of the whole thin slab at its k-points, surface states and underside included, so they aren't the material's own. Where a molecule has no bound empty level, its LUMO is a state of its box. The dipole is the whole cell's, and is positive where its positive end is on top. Numbers differ from state to state. Positions are those of the reacting atom, its ligands and their bonded neighbours, or of the atoms around a vacancy, with the vacuum along +z.", "each": [{"state": "the starting surface", "formula": "Al₃₆H₆O₅₇", "bonded_neighbours_Å": {"Al88": "O71 1.67, O82 1.67, O61 1.76"}, "bonds_that_tie_it_to_the_surface_Å": {"Al88": [1.67, 1.67, 1.76]}, "bader_charges_e": {"Al88": 2.54}, "gap_eV": {"r²SCAN+rVV10": 4.33, "HSE06-D3(BJ)": 5.39}, "band_edges_from_the_vacuum_eV": {"r²SCAN+rVV10": {"highest_filled": -7.2, "lowest_empty": -2.87}, "HSE06-D3(BJ)": {"highest_filled": -8.03, "lowest_empty": -2.64}}, "dipole_e_Å": -0.65, "positions_Å": "O61 0.70 5.59 14.79; O71 -1.60 6.80 16.09; O82 1.18 8.15 15.52; Al88 -0.02 6.99 15.59"}, {"state": "SiF₄", "formula": "SiF₄", "bonded_neighbours_Å": {"Si1": "F4 1.56, F5 1.56, F2 1.56, F3 1.56"}, "bader_charges_e": {"Si1": 3.4, "F5": -0.85}}, {"state": "the surface with 1 Si in place of its Al atom, and 1 F adsorbed", "formula": "Al₃₅SiH₆O₅₇F", "other_starts_relaxed_by_dft_lie_higher_by_eV": [0.0, 0.23, 0.42], "bonded_neighbours_Å": {"Si99": "O71 1.58, O82 1.61, O61 1.70, F100 1.58"}, "bonds_that_tie_it_to_the_surface_Å": {"Si99": [1.58, 1.61, 1.7]}, "ligands'_bonds_to_metal_atoms_Å": ["F: F100–Si99 1.58"], "bader_charges_e": {"Si99": 3.34, "F100": -0.87}, "gap_eV": {"r²SCAN+rVV10": 4.4, "HSE06-D3(BJ)": 5.48}, "band_edges_from_the_vacuum_eV": {"r²SCAN+rVV10": {"highest_filled": -7.52, "lowest_empty": -3.12}, "HSE06-D3(BJ)": {"highest_filled": -8.37, "lowest_empty": -2.9}}, "dipole_e_Å": -0.81, "positions_Å": "O61 0.72 5.60 14.82; O71 -1.39 6.86 15.90; O82 1.08 8.06 15.41; Si99 0.20 6.81 15.90; F100 0.77 6.33 17.30"}, {"state": "AlF₃", "formula": "AlF₃", "bonded_neighbours_Å": {"Al1": "F4 1.63, F3 1.63, F2 1.63"}, "bader_charges_e": {"Al1": 2.6, "F2": -0.87, "F3": -0.87, "F4": -0.87}, "homo_lumo_gap_eV": {"r²SCAN+rVV10": 8.18, "HSE06-D3(BJ)": 9.33}, "positions_Å": "Al1 8.02 8.16 7.73; F2 8.25 8.48 9.31; F3 8.06 6.62 7.20; F4 7.74 9.38 6.69"}]}, "run_times": ["r²SCAN+rVV10 relaxation in our DFT code, with the learned potential PET-MAD choosing the steps, 5 runs (99 to 100 atoms): 43 to 120 s each on 16 vCPUs (AMD EPYC, Intel Xeon).", "r²SCAN+rVV10 single point in our DFT code, with a search for lower electronic states, 5 runs (99 to 100 atoms): 54 to 104 s each on 16 vCPUs (AMD EPYC, Intel Xeon).", "search for low forms with the learned potential PET-MAD and D3(BJ), 4 runs (100 to 101 atoms): 1,135 to 3,011 s each on 16 vCPUs (AMD EPYC, Intel Xeon).", "search for low forms with the learned potential PET-MAD and D3(BJ), 2 runs (99 atoms): 2,168 to 2,262 s each on 32 vCPUs (AMD EPYC).", "rev-vdW-DF2 single point in our DFT code, with a search for lower electronic states, 2 runs (99 to 100 atoms): 30 to 41 s each on 16 vCPUs (AMD EPYC).", "RPBE single point in our DFT code, with a search for lower electronic states, 2 runs (99 to 100 atoms): 36 to 37 s each on 16 vCPUs (AMD EPYC, Intel Xeon).", "HSE06-D3(BJ) single point in our DFT code, with a search for lower electronic states (99 atoms): 18 s on one H200.", "ωB97M-V single point in our DFT code, with a search for lower electronic states (99 atoms): 24 s on one H200.", "search for a molecule's low forms with the learned potential OrbMol-v2, 2 runs (4 to 5 atoms): 18 to 21 s each on 8 vCPUs (AMD EPYC).", "r²SCAN+rVV10 relaxation of a molecule in our DFT code, with the learned potential OrbMol-v2 choosing the steps, 2 runs (4 to 5 atoms): 13 to 15 s each on 16 vCPUs (AMD EPYC).", "r²SCAN+rVV10 single point of a molecule in our DFT code, with a search for lower electronic states, 2 runs (4 to 5 atoms): 29 to 31 s each on 8 vCPUs (AMD EPYC).", "rev-vdW-DF2 single point of a molecule in our DFT code, with a search for lower electronic states, 2 runs (4 to 5 atoms): 18 to 24 s each on 8 vCPUs (AMD EPYC).", "RPBE single point of a molecule in our DFT code, with a search for lower electronic states, 2 runs (4 to 5 atoms): 10 s each on 8 vCPUs (AMD EPYC).", "HSE06-D3(BJ) single point of a molecule in our DFT code, with a search for lower electronic states, 2 runs (4 to 5 atoms): 20 to 26 s each on 8 vCPUs (AMD EPYC).", "ωB97M-V single point of a molecule in our DFT code, with a search for lower electronic states, 2 runs (4 to 5 atoms): 57 to 63 s each on 8 vCPUs (AMD EPYC).", "HSE06-D3(BJ) single point in our DFT code, with a search for lower electronic states (100 atoms): 472 s on 16 vCPUs (Intel Xeon).", "ωB97M-V single point in our DFT code, with a search for lower electronic states (100 atoms): 1,302 s on 16 vCPUs (Intel Xeon)."]}